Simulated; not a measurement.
{"formula": "C22H28N2O6", "space_group": "P-1", "property": "effective masses", "method": {"name": "r²SCAN+rVV10 without spin–orbit coupling or phonons, as the bare bands' conductivity masses, averaged over each edge's carriers at 300 K", "program": "The DFT code and BoltzTraP2 26.3.1"}, "notes": ["A carrier's mass is the harmonic mean over directions.", "The distance to the next band is the least at one k-point, among the states within 0.1 eV of the edge.", "A density-of-states mass gives the effective density of states at 300 K, and can lie under the conductivity mass where a band isn't parabolic.", "Values are capped at 50 mₑ. A heavier mass is only rough, and the interpolation's noise can make it far too light.", "Coordinates of k are in the reciprocal axes of the conventional cell.", "The remaining notes are on the crystal's structure and ground state.", "In a crystal of molecules, the gap in r²SCAN+rVV10 was typically 35 to 45% narrower than by G₀W₀ in our tests."], "values": {"electron_mass_mₑ": 23, "electron_masses_by_direction_mₑ": {"at 5° from a": 13, "at 10° from b": 30, "at 8° from the normal to the ab plane": "over 50"}, "electron_density_of_states_mass_mₑ": 9.4, "effective_density_of_conduction_states_at_300_K_per_cm3": 7.2e+20, "conduction_bottom_at": "zone-boundary point k = (0.5, −0.5, 0)", "distance_to_the_next_conduction_band_eV": 1.48, "hole_mass_mₑ": 18, "hole_masses_by_direction_mₑ": {"along a": 7.6, "at 3° from the normal to the ab plane": 29, "at 6° from the normal to the ac plane": "over 50"}, "hole_density_of_states_mass_mₑ": 9.8, "effective_density_of_valence_states_at_300_K_per_cm3": 7.7e+20, "valence_top_at": "zone-boundary point k = (0, 0.5, 0)", "distance_to_the_next_valence_band_eV": 0.12}, "structure": {"cell": {"a": 5.406, "b": 8.91, "c": 10.797, "alpha": 97.07, "beta": 99.69, "gamma": 99.98}, "sites": [["C", "2i", 0.0188, 0.2535, 0.1837], ["C", "2i", 0.0116, 0.5629, 0.2546], ["C", "2i", 0.1234, 0.7047, 0.7272], ["C", "2i", 0.126, 0.5493, 0.6899], ["C", "2i", 0.1519, 0.5185, 0.1643], ["C", "2i", 0.1598, 0.3641, 0.1281], ["C", "2i", 0.27, 0.9697, 0.3444], ["C", "2i", 0.2755, 0.3613, 0.5627], ["C", "2i", 0.3199, 0.322, 0.0329], ["C", "2i", 0.3695, 0.9985, 0.4705], ["C", "2i", 0.4018, 0.9341, 0.2373], ["H", "2i", -0.0111, 0.316, 0.7187], ["H", "2i", -0.0205, 0.8678, 0.8412], ["H", "2i", 0.0398, 0.1324, 0.9345], ["H", "2i", 0.0692, 0.9736, 0.3153], ["H", "2i", 0.083, 0.293, 0.525], ["H", "2i", 0.2317, 0.7915, 0.6845], ["H", "2i", 0.2432, 1.0239, 0.5349], ["H", "2i", 0.2828, 0.083, 0.0302], ["H", "2i", 0.2557, 0.6072, 0.1212], ["H", "2i", 0.3199, 0.138, 0.8886], ["H", "2i", 0.305, 0.3945, 0.9586], ["H", "2i", 0.3663, 0.3131, 0.6427], ["H", "2i", 0.3884, 0.3607, 0.4883], ["H", "2i", 0.522, 0.3382, 0.0777], ["O", "2i", 0.275, 0.9294, 0.1252], ["O", "2i", 0.2651, 0.5191, 0.6004], ["O", "2i", 0.3743, 0.0908, 0.743], ["N", "2i", 0.2376, 0.1595, 0.9694]], "relaxed_in": "r²SCAN+rVV10", "starting_structure": "a measured one from the Crystallography Open Database"}, "ground_state": {"method": "r²SCAN+rVV10", "program": "dft", "energy_above_hull_meV_per_atom": 173, "magnetic_order": "none"}, "notes_on_the_results": {"notes": ["Electrons, whose edge lies at the zone-boundary point k = (0.5, −0.5, 0): 12.6 mₑ at 5° from a, 30.3 at 10° from b and 57 at 8° from the normal to the ab plane, with a harmonic mean of 23.2. Their density-of-states mass, with all bands and valleys, is 9.36 mₑ. At the edge's own wavevector, the next band lies 1.95 eV higher. Among the states within 0.1 eV of the edge, that vertical distance falls to about 1.48 eV.", "Holes, whose edge lies at the zone-boundary point k = (0, 0.5, 0): 7.59 mₑ along a, 29.4 at 3° from the normal to the ab plane and 290 at 6° from the normal to the ac plane, with a harmonic mean of 17.7. Their density-of-states mass, with all bands and valleys, is 9.77 mₑ. At the edge's own wavevector, the next band lies 0.18 eV lower. Among the states within 0.1 eV of the edge, that vertical distance falls to about 0.12 eV.", "The remaining notes are on the crystal's structure and ground state.", "Its volume ends 10% smaller than in the measured structure from which it began. The calculation leaves out thermal and zero-point expansion."], "on_the_method": {"known_error": "We have no test on crystals of molecules or on bands as narrow as its electrons' and holes', whose masses depend strongly on the functional, and whose real carriers often hop as small polarons."}}, "run_times": {"this_property": ["r²SCAN+rVV10 single point with band energies, 4 runs (58 atoms, 20 k-points): from 11 s (bands at 40 k-points) to 43 s (bands at 320 k-points) on 16 vCPUs, summing to 1.8 min.", "BoltzTraP2, band interpolation and Boltzmann transport (58 atoms, 3 bands, 61 irreducible k-points): 2 s on 4 vCPUs (Intel Xeon).", "Together these used 29 vCPU-minutes."]}}